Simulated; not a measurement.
{"formula": "Cu2ScCrO4", "space_group": "P-3m1", "property": "magnetic ground state among collinear orders", "method": {"name": "r²SCAN+U (U = 1 eV on Cr)", "program": "dft", "known_error": "On oxides and halides with a U in our tests, it told rightly whether a magnet has a net moment or is an antiferromagnet in 158 of 184, missed measured ordered moments by 0.3 μB on average, and gave an order to 10 of 11 that really have none. Its competing phases and elements may have used one too. Put on one zero, their energies agreed within 0.13 meV per atom in nine of ten, but about one magnetic run in fifty ended in another state."}, "notes": ["The moments are spins alone, and a site's is that within a sphere whose radius is about 0.4 of its atom's shortest bond.", "r²SCAN binds monovalent Cu in oxides too weakly against divalent Cu and the metal, by about 0.1 eV for each Cu atom in our test against measurement. So it makes Cu₂O unstable against CuO and Cu, though the real one is stable.", "In our tests on oxides, the gap in r²SCAN with a U missed measured ones by 0.5 eV on average, and was about as often too wide as too narrow."], "caution": "Some of these results are doubtful; see the notes after them.", "values": {"magnetic_order": "ferromagnetic", "kind_of_order_is_decided_in_this_method": false, "net_moment_μB_per_formula_unit": 3.0, "magnetisation_T": 0.37, "site_moments_μB": {"Cr": 2.53}, "list_of_orders": [{"order": "spins opposed in none of the Cr–Cr pairs at 3.11 Å, none at 5.38 Å and all at 11.34 Å", "energy_meV_per_magnetic_atom": 0.0}, {"order": "spins opposed in none of the Cr–Cr pairs at 3.11 Å, none at 5.38 Å and half at 11.34 Å", "energy_meV_per_magnetic_atom": 0.0}, {"order": "parallel spins", "energy_meV_per_magnetic_atom": 0}, {"order": "spins opposed in 1/3 of the Cr–Cr pairs at 3.11 Å, 2/3 at 5.38 Å and none at 11.34 Å", "energy_meV_per_magnetic_atom": 7.6}]}, "structure": {"cell": {"a": 3.106, "c": 11.336}, "sites": [["Cu", "2d", "1/3", "2/3", 0.255], ["Sc", "1a", 0, 0, 0], ["Cr", "1b", 0, 0, 0.5], ["O", "2d", "1/3", "2/3", 0.0938], ["O", "2d", "1/3", "2/3", 0.4162]], "relaxed_in": "r²SCAN+U (U = 1 eV on Cr)", "starting_structure": "a calculated one from the Open Quantum Materials Database"}, "ground_state": {"method": "r²SCAN+U", "program": "dft", "energy_above_hull_meV_per_atom": 32}, "notes_on_the_results": {"notes": ["By their coarse meshes of k-points, the list's energies can be several meV off.", "The magnetic order is undecided, since the lowest states are too close to rank with confidence. One of them has opposed spins and no net moment, and the values are for another.", "This is the lowest state found from eight collinear starts. The list's distances and energies, per Cr, are from rougher runs with fewer k-points, on the structure relaxed from parallel spins. With the full k-points, and relaxed only where that promised a gain, the best other state lies within 0.1 meV per Cr of it. The gap depends on the order: in r²SCAN+U and on the same k-points, another state, with opposed spins and no net moment, has a gap that is 0.06 eV wider. The list leaves out further states, from +15.9 up."]}}